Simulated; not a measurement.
{"formula": "Ca2RuIrO6", "space_group": "C2/m", "property": "electric field gradients and quadrupole couplings", "method": {"name": "r²SCAN", "program": "dft", "known_error": "These runs use the DFT code's usual PAW data, as the ground state did."}, "notes": ["The gradients are for atoms at rest. Vzz is the tensor's principal value of largest size. A coupling is the size of eQVzz/h, for the isotope's tabulated quadrupole moment Q (Stone, IAEA, INDC(NDS)-0833, 2021). A site's number counts its element's sites in the structure's order.", "Spin–orbit coupling is left out, which can move the gradients at and beside Ir. In our tests it moved some heavy elements' by next to nothing, and Bi's in Bi₂Se₃ by over half.", "The gradients are those of the magnetic state, whose order, uneven filling of the orbitals or slight distortion can give a site a gradient or an asymmetry that the structure's symmetry forbids. Where it makes a site's atoms differ, the largest is given. An NQR line leaves out the hyperfine field of that order, which would split it.", "The remaining notes are on the crystal's structure and ground state.", "The magnetic orders were compared without spin–orbit coupling, which is strong on Ru and Ir, and can change which is lowest.", "r²SCAN can choose the wrong magnetic order, or give one to a crystal that really has none."], "caution": "Some of these results are doubtful; see the notes after them.", "structure": {"cell": {"a": 9.762, "b": 3.158, "c": 7.287, "beta": 90.13}, "sites": [["Ca", "4i", 0.249, 0, 0.7519], ["Ru", "2a", 0, 0, 0], ["Ir", "2c", 0, 0, 0.5], ["O", "4i", 0.0743, 0, 0.2486], ["O", "4i", 0.3736, 0, 0.4517], ["O", "4i", 0.3732, 0, 0.052]], "relaxed_in": "r²SCAN", "starting_structure": "a calculated one, made by putting other elements into a structure from the Materials Project or the Crystallography Open Database and relaxing it with the learned potential PET-OMat"}, "values": {"sites": {"Ca": {"Vzz_1e21_V_per_m2": 0.42, "asymmetry": 0.44, "isotope": "43Ca", "quadrupole_coupling_size_MHz": 0.413, "highest_NQR_line_MHz": 0.087}, "Ru": {"Vzz_1e21_V_per_m2": 11.7, "asymmetry": 0.21, "isotope": "101Ru", "quadrupole_coupling_size_MHz": 130, "highest_NQR_line_MHz": 38.6}, "Ir": {"Vzz_1e21_V_per_m2": -18.7, "asymmetry": 0.64, "Vzz_axis": "at 82° to its shortest bond (to O)", "isotope": "191Ir", "quadrupole_coupling_size_MHz": 369, "highest_NQR_line_MHz": 196}, "O1": {"Vzz_1e21_V_per_m2": 8.09, "asymmetry": 0.37, "isotope": "17O", "quadrupole_coupling_size_MHz": 5.01, "highest_NQR_line_MHz": 1.47}, "O2": {"Vzz_1e21_V_per_m2": -8.58, "asymmetry": 0.83, "isotope": "17O", "quadrupole_coupling_size_MHz": 5.31, "highest_NQR_line_MHz": 1.44}, "O3": {"Vzz_1e21_V_per_m2": -5.88, "asymmetry": 0.89, "isotope": "17O", "quadrupole_coupling_size_MHz": 3.64, "highest_NQR_line_MHz": 0.981}}}, "ground_state": {"method": "r²SCAN", "program": "dft", "energy_above_hull_meV_per_atom": 6, "magnetic_order": "antiferromagnetic"}, "notes_on_the_results": {"notes": ["By Löwdin's projections in the DFT code, Ir's d orbitals hold 7.03 electrons, and dxy + dx²−y² − (dxz + dyz)/2 − dz² is −0.54, with z along the axis of Vzz. These counts move charge from anions to cations, so they compare only between sites with like neighbours, and to about 0.03 electron. A positive imbalance makes Vzz more positive, but uneven p orbitals, which aren't counted, often outweigh it.", "The gradient at Ir is less sure than the known error says.", "The gradient at Ir or Ru depends on how its open d shell is filled, which spin–orbit coupling, left out here, can change. In our tests on four salts of Fe with nearly degenerate d orbitals, the splittings were mostly 1.6 to 3 times too large.", "Where the asymmetry is near 1, Vzz's sign and axis say little.", "The remaining notes are on the crystal's structure and ground state.", "In its magnetic order, a distortion strains the crystal by up to 0.5% and shifts atoms by up to 0.02 Å, which is averaged out in the structure that is given.", "Without a U, the gap in r²SCAN of a compound with moments on an open d shell can be several times too narrow.", "We don't give the band gap with spin–orbit coupling, which is in doubt."]}, "run_times": {"this_property": ["r²SCAN single point with electric field gradients (20 atoms, 192 k-points, spin-polarised): 69 s on 16 vCPUs (Intel Xeon).", "r²SCAN single point (20 atoms, 192 k-points, spin-polarised): 40 s on 16 vCPUs (AMD EPYC).", "Together these used 29 vCPU-minutes."]}}